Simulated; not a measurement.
{"formula": "ScPSe2S2", "space_group": "P-1", "property": "relaxed structure and formation energy", "method": {"name": "r²SCAN+rVV10", "program": "dft", "known_error": "On layered crystals in our tests, it missed measured formation enthalpies by 0.08 eV per atom and volumes by 1.9% on average. Its competing phases and elements may have used any of our builds. Put on one zero, their energies agreed within 0.13 meV per atom in nine of ten, but about one magnetic run in fifty ended in another state."}, "notes": ["A learned potential took the relaxation's first steps, and DFT finished it. No distortion of lower symmetry was looked for, except any that an order of spins or orbitals brings, so the crystal may be unstable against one.", "The hull is built from a list of measured and predicted phases of these elements, in the same method. Most of those were relaxed by a learned potential and then loosely by DFT, which in a few left the potential's cell as it was.", "In our tests the cohesive energies of 22 transition metals missed by 0.4 eV per atom on average, and a compound carries its elements' errors in proportion.", "A label such as Se1 counts that element's sites, in the structure's order.", "The formation energy is relative to hcp Sc (ferromagnetic in r²SCAN+rVV10, unlike the real metal; the moments lower that metal by about 40 meV per Sc atom), black P (measured enthalpies usually start from red P or else from white P, which lies higher), trigonal Se and orthorhombic S₈.", "The gap in r²SCAN+rVV10 is typically 20 to 30% too narrow, by our tests."], "structure": {"cell": {"a": 6.315, "b": 6.534, "c": 6.83, "alpha": 87.11, "beta": 87.93, "gamma": 82.98}, "sites": [["Sc", "2i", 0.199, 0.203, 0.0612], ["P", "2i", 0.3037, 0.7568, 0.8074], ["Se", "2i", 0.3979, 0.7787, 0.1143], ["Se", "2i", 0.412, 0.2663, 0.3808], ["S", "2i", 0.0861, 0.0143, 0.7511], ["S", "2i", 0.1104, 0.5284, 0.7819]], "relaxed_in": "r²SCAN+rVV10", "before_relaxation": {"source": "a calculated one from the Open Quantum Materials Database", "space_group": "P-1", "cell": {"a": 6.399, "b": 6.642, "c": 7.219, "alpha": 86.46, "beta": 88.19, "gamma": 81.78}, "sites": [["Sc", "2i", 0.1982, 0.1984, 0.0592], ["P", "2i", 0.3048, 0.7613, 0.821], ["Se", "2i", 0.4024, 0.7839, 0.1125], ["Se", "2i", 0.4123, 0.2639, 0.3591], ["S", "2i", 0.0847, 0.0175, 0.7636], ["S", "2i", 0.1151, 0.5371, 0.7998]]}}, "values": {"formation_energy_eV_per_atom": -0.975, "energy_above_hull_meV_per_atom": 6, "cohesive_energy_eV_per_atom": 4.19, "band_gap_eV": 1.36, "gap_is_direct": false, "least_direct_gap_eV": 1.44, "density_g_per_cm3": 3.54, "volume_Å3_per_atom": 23.27, "magnetic_order": "none", "dimensions_of_bonding": 2, "is_polar": false, "nearest_neighbours_Å": {"P–S": 2.06, "P–Se": 2.16, "Sc–S": 2.66}, "neighbours": {"Sc": "4 S at 2.66 to 2.80 Å and 3 Se (1 at 2.68, 1 at 2.79 and 1 at 2.91 Å)", "P": "2 S at 2.06 and 2.07 Å and 2 Se at 2.16 and 2.22 Å", "Se1": "1 P at 2.22 Å and 2 Sc at 2.79 and 2.91 Å", "Se2": "1 P at 2.16 Å and 1 Sc at 2.68 Å (P–Se–Sc 87°)", "S1": "1 P at 2.07 Å and 2 Sc at 2.66 and 2.68 Å", "S2": "1 P at 2.06 Å and 2 Sc at 2.69 and 2.80 Å"}, "shortest_distances_of_other_pairs_Å": {"Sc–P": 3.25}, "lowest_mixture_of_other_formulas": [{"formula": "Sc2S3", "space_group": "Fddd", "share_of_atoms": 0.333, "formation_energy_eV_per_atom": -2.215, "structure_is_from": "the Materials Project"}, {"formula": "P2Se7", "space_group": "P-1", "share_of_atoms": 0.3, "formation_energy_eV_per_atom": -0.041, "structure_is_by_analogy": true}, {"formula": "ScPS4", "space_group": "P-1", "share_of_atoms": 0.2, "formation_energy_eV_per_atom": -1.094, "structure_is_from": "the Materials Project"}, {"formula": "P2Se3", "space_group": "P2_1/c", "share_of_atoms": 0.167, "formation_energy_eV_per_atom": -0.069, "structure_is_by_analogy": true}], "energy_above_that_mixture_meV_per_atom": 6}, "notes_on_the_results": {"notes": ["Through its 3 Se and 4 S, Sc shares edges with 3 Sc and 3 P, and a corner with 1 P. Through its 2 Se and 2 S, P shares edges with 3 Sc, and a corner with 1 Sc.", "The strongest bonds, judged by their lengths, form layers, and the shortest contact between those is Se–S at 3.66 Å.", "Another structure of this formula, one from OQMD in space group P-1 too, lies 1 meV per atom below the crystal, which counts as a tie, and its volume is about 3% larger.", "No moments survive from a start with parallel spins.", "The band gap is indirect, from a point near k = (−0.48, 0.04, 0.13) to a point near k = (0.08, 0.03, 0.3). The least direct gap lies at a point near k = (0.11, 0.05, 0.31). Here k is in the reciprocal axes of the conventional cell."]}, "run_times": {"relaxation_and_ground_state": ["The learned potential PET-MAD, first guess at the structure, which DFT may not use (12 atoms): 13 s on 4 vCPUs (Intel Xeon).", "r²SCAN+rVV10 single point (12 atoms, 36 k-points, spin-polarised): 7 s on 16 vCPUs (Intel Xeon).", "r²SCAN+rVV10 relaxation, 2 runs (12 atoms): 13 s (144 k-points, 2 steps) and 15 s (36 k-points, 10 steps) on 16 vCPUs (AMD EPYC).", "r²SCAN+rVV10 single point with band energies, 3 runs (12 atoms, 36 k-points): from 10 s (bands at 61 k-points) to 11 s (bands at 148 k-points) on 16 vCPUs (AMD EPYC), summing to 31 s.", "r²SCAN+rVV10 single point with band energies (12 atoms, 36 k-points, bands at 15 k-points): 10 s on 4 vCPUs (AMD EPYC).", "Together these used 19 vCPU-minutes."]}}